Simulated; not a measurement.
{"formula": "C6H8Cu2I2N2", "space_group": "P-1", "property": "band gap", "method": {"name": "HSE06, without phonons or spin–orbit coupling, but for the values that name the coupling", "program": "dft", "known_error": "In our tests on 80 compounds of Cu or Ag, HSE06 missed the measured gap by 0.35 eV on average, and was usually too narrow."}, "notes": ["HSE06's band edges were sought on its k-mesh, at points where the ground state's bands lie at or near their edges, and where its own levels pointed to a narrower gap. So a place that symmetry doesn't fix is usually taken from those bands, and is only rough.", "The change that spin–orbit coupling makes to the gap is from HSE06 made self-consistent with it.", "Coordinates of k are in the reciprocal axes of the conventional cell.", "The remaining notes are on the crystal's structure and ground state.", "Another structure of this formula may hold other molecules, as an isomer does, and then isn't a form of the same compound.", "r²SCAN binds monovalent Cu in halides too weakly against divalent Cu and the metal, by 0.3 to 0.5 eV for each Cu atom in our tests against measurement. So it makes the real CuCl, CuBr and CuI unstable, and halides with less Cu too stable."], "caution": "The crystal's structure or ground state is in some doubt; see the notes after the results.", "structure": {"cell": {"a": 7.36, "b": 7.482, "c": 9.715, "alpha": 97.41, "beta": 107.79, "gamma": 97.7}, "sites": [["N", "2i", 0.1279, 0.3323, 0.3112], ["N", "2i", 0.3568, 0.9414, 0.1733], ["H", "2i", 0.0553, 0.5346, 0.8306], ["H", "2i", 0.0353, 0.3073, 0.369], ["H", "2i", 0.0933, 0.9997, 0.7751], ["H", "2i", 0.1251, 0.386, 0.1066], ["H", "2i", 0.1976, 0.6806, 0.1199], ["H", "2i", 0.1962, 0.2224, 0.3107], ["H", "2i", 0.3387, 0.2541, 0.953], ["H", "2i", 0.5042, 0.2064, 0.2065], ["Cu", "2i", 0.3438, 0.5554, 0.435], ["Cu", "2i", 0.4917, 0.8998, 0.3788], ["C", "2i", 0.0195, 0.3491, 0.1615], ["C", "2i", 0.1256, 0.8169, 0.933], ["C", "2i", 0.1656, 0.9815, 0.8865], ["C", "2i", 0.2246, 0.8053, 0.0776], ["C", "2i", 0.302, 0.1245, 0.9857], ["C", "2i", 0.3951, 0.0992, 0.1269], ["I", "2i", 0.2008, 0.849, 0.4813], ["I", "2i", 0.3871, 0.4119, 0.686]], "relaxed_in": "r²SCAN+rVV10", "starting_structure": "a measured one from the Crystallography Open Database"}, "values": {"band_gap_eV": 2.97, "gap_type": "indirect", "valence_top_at": "near k = (0.18, 0.06, 0.03)", "conduction_bottom_at": "near k = (0.4, 0.35, 0)", "least_direct_gap_eV": 3.01, "least_direct_gap_at": "near k = (0.31, 0.12, 0.08)", "band_gap_with_spin_orbit_eV": 2.85, "least_direct_gap_with_spin_orbit_eV": 2.94}, "ground_state": {"method": "r²SCAN+rVV10", "program": "dft", "energy_above_hull_meV_per_atom": 194, "band_gap_eV": 1.82, "band_gap_with_spin_orbit_eV": 1.77, "magnetic_order": "none"}, "notes_on_the_results": {"notes": ["The remaining notes are on the crystal's structure and ground state.", "Its volume ends 7% smaller than in the measured structure from which it began. The calculation leaves out thermal and zero-point expansion.", "Another structure of this formula, a measured one (COD 7217320) in space group Pcca, lies 11 meV per atom below the crystal."]}, "run_times": {"this_property": ["HSE06 single point with band energies, 2 runs (40 atoms): 26 s (12 k-points, bands at 3 k-points) and 52 s (18 k-points, bands at 9 k-points) on 16 vCPUs (AMD EPYC).", "HSE06+SOC single point with band energies (40 atoms, 12 k-points, bands at 3 k-points): 2.0 min on 32 vCPUs (AMD EPYC).", "Together these used 85 vCPU-minutes."]}}